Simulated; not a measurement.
{"step": "CH2CCHCH* → CH2CCHC* + H*", "face": "Rh(111)", "about": "Part of a network of reactions for the thermal atomic layer deposition of Rh on itself. The slab was cut from the crystal at rev-vdW-DF2's lattice (a = 3.811 Å), and is 6.6 Å thick, with its lowest 50% of atoms held. In rev-vdW-DF2's tests of this slab with Cl, CO and an adatom, a finer k-mesh than the energies' moved an energy of adsorption by up to 0.01 eV (0.6%), a wider cell (where the site was the same) by 0.04 eV (2.1%), and more held layers by 0.06 eV (3.0%), where the percentages are of those energies' mean size. The clean slab has no moment in rev-vdW-DF2, but r²SCAN+rVV10 has a magnetic state that is 3 meV an atom lower, which isn't used.", "method": "Plane-wave PAW DFT in our DFT code. rev-vdW-DF2 made the structures and vibrations, from starts that learned potentials proposed, and r²SCAN+rVV10, optB88-vdW and RPBE are single points on those structures. optB88-vdW is close kin to rev-vdW-DF2, so their agreement shows little, and RPBE has no dispersion, so it binds large fragments too weakly. A star marks what is adsorbed. Each fragment is alone in its cell on a clean face, where a film that grows is crowded and rough. Energies are electronic, with no zero-point energy unless they say so. The slab is Rh64, with its lowest 32 atoms held, in a cell of 1.01 nm² by 22.5 Å, with a dipole correction. Its k-mesh is 2×2 shifted for structures and 3×3 shifted for energies, which are extrapolated from a Gaussian smearing of 0.2 eV. Each energy had a search for lower electronic states. rev-vdW-DF2's also tested for a magnet, and the other methods have spin only where it found one. Wavenumbers are with the slab held still, so by the reduced mass the stretch of a bond to one of its atoms is too low, by up to about half where that atom is much the lighter. Reactants and products are each at their lowest found, and apart, from runs that aren't among those timed here. Atoms count as bonded within 1.22 times the sum of their covalent radii plus 0.1 Å, and hollows of different stacking aren't told apart.", "search": "The learned potential PET-MAD began 18 scans and 40 guesses with the bonds half made, and refined the lowest, which it also tried at 24 other places. Another learned potential climbed from 32 copies of the lowest tops. DFT tried 3 of the lowest paths, and a lower one may exist. Moves between sites and conformers are taken to be faster than the step. One calculator jumped between all these structures, which is the likely cause of any warning on its trajectory's energy.", "known_errors": ["Against 15 barriers of small molecules on Ru, Rh, Ir and NiAl, derived from measurements (three are those of functionals that match molecular beams, one of them RPBE), the mean absolute error was 0.41 eV (46% of the mean size) in rev-vdW-DF2, 0.50 (55%) in r²SCAN+rVV10, 0.35 (39%) in optB88-vdW and 0.16 (18%) in RPBE. On average rev-vdW-DF2 put the 7 from the gas 0.56 eV (77%) too low, the 5 splittings on the surface 0.29 eV (31%) too low and the 3 recombinations 0.28 eV (22%) too high. In rev-vdW-DF2, 29 differences between them of over 0.2 eV (0.87 on average) were 58% off, and 86% had the right sign. So rev-vdW-DF2 missed our pass mark (0.2 eV and 25%, with differences under 50% off and 85% right in sign). RPBE met it. Trends between faces are barely tested. No measured case had a halogen, a precursor or a large ligand, or was on Mo or a silicide.", "A random 162 steps were searched again on PET-MAD alone, about three times as hard and from another seed. In rev-vdW-DF2 its top was over 0.1 eV lower (about 14% of a typical barrier) in 24, and that much higher in 11. Only 10 of the lower ones were converged saddles that lead to the products, and those were at most 0.5 eV lower.", "As a test of the program alone, VASP made r²SCAN+rVV10 single points on the same structures for 1099 steps of smaller fragments without spin. Its barriers differed from our DFT code's by a mean 0.004 eV (0.6% of their mean size), and by at most 0.03."], "outcome": "The top is a saddle that was converged on DFT's forces, with a negative curvature along its mode. DFT relaxations from its two sides gave the structures before and after it. Those could stop at 0.05 eV/Å, so either may be a shelf and no true minimum.", "top_above_the_reactants_eV": {"rev-vdW-DF2": 0.51, "r²SCAN+rVV10": 0.5, "optB88-vdW": 0.58, "RPBE": 0.56, "range": "0.08 eV, 15% of their mean size (0.08 eV without RPBE)"}, "reaction_energy_eV": {"rev-vdW-DF2": -0.04, "r²SCAN+rVV10": -0.08, "optB88-vdW": 0.04, "RPBE": 0.02, "range": "0.12 eV, of values near zero (0.12 eV without RPBE)", "signs": "differ"}, "rates": {"about": "By transition-state theory, at kT/h over the highest in free energy of the top and the two sides, with no tunnelling, diffusion or count of equivalent paths. Where two fragments meet, a constant is per site, and is to be multiplied by both coverages. The adsorbate's atoms vibrate harmonically on a rigid slab, with imaginary modes and those under 50 cm⁻¹ raised to that, which understates the entropy of what is loosely bound.", "°C": [200, 300, 400], "forward": {"rev-vdW-DF2_zero_point_change_to_the_top_eV": -0.13, "rev-vdW-DF2_prefactor_over_the_top_at_300_°C_per_s": "5.7e+12", "log10_rate_constant_per_s": {"rev-vdW-DF2": [8.6, 9.4, 10.0], "r²SCAN+rVV10": [8.7, 9.5, 10.0], "optB88-vdW": [7.9, 8.8, 9.4], "RPBE": [8.1, 8.9, 9.5], "range": [0.8, 0.7, 0.6], "range_without_RPBE": [0.8, 0.7, 0.6]}}, "backward": {"rev-vdW-DF2_zero_point_change_to_the_top_eV": -0.02, "rev-vdW-DF2_prefactor_over_the_top_at_300_°C_per_s": "1.2e+13", "log10_rate_constant_per_s": {"rev-vdW-DF2": [7.3, 8.4, 9.1], "r²SCAN+rVV10": [6.9, 8.0, 8.8], "optB88-vdW": [7.4, 8.4, 9.1], "RPBE": [7.3, 8.4, 9.1], "range": [0.5, 0.4, 0.3], "range_without_RPBE": [0.5, 0.4, 0.3]}}}, "in_rev-vdW-DF2": {"apart": {"CH2CCHCH*": "C to 3 Rh (×2); C to 1 Rh (×2)", "CH2CCHC*": "C to 3 Rh; C to 1 Rh (×2); C to 2 Rh", "H*": "H to 3 Rh"}, "along_the_path": {"before": {"eV_against_the_top_on_the_structures_mesh": -0.39, "parting_C1–H2_Å": 1.11, "bonded": "C to 3 Rh (×2); C to 1 Rh (×2)"}, "top": {"eV_against_the_top_on_the_structures_mesh": 0.0, "parting_C1–H2_Å": 1.58, "bonded": "C to 3 Rh; H to 1 Rh; C to 1 Rh (×2); C to 2 Rh"}, "after": {"eV_against_the_top_on_the_structures_mesh": -0.57, "parting_C1–H2_Å": 3.23, "bonded": "C to 3 Rh; H to 3 Rh; C to 1 Rh (×2); C to 2 Rh"}}, "at_the_top": {"bonds_to_the_slab_Å": {"C1–Rh(s)": [1.95, 2.0, 2.08], "H2–Rh(s)": [1.64], "C3–Rh(s)": [2.19], "C5–Rh(s)": [2.03, 2.28], "C6–Rh(s)": [2.13]}, "own_bonds_Å": {"C1–C3": 1.44, "C3–H4": 1.1, "C3–C5": 1.44, "C5–C6": 1.45, "C6–H7": 1.1, "C6–H8": 1.1}, "bader_charge_e": -0.47, "bader_charges_e": {"C1": -0.3, "H2": 0.0, "C3": -0.04, "H4": 0.07, "C5": -0.17, "C6": -0.1, "H7": 0.03, "H8": 0.05}, "work_function_eV": {"clean": 5.43, "with_it": 4.87}, "d_band_centre_of_the_bonded_atoms_when_clean_eV": -1.77, "largest_move_of_a_slab_atom_Å": 0.17, "wavenumbers_cm-1": "786i 179 223 298 377 408 425 449 482 568 606 638 821 919 939 1073 1138 1213 1299 1394 1827 2940 3013 3024", "structure_Å": "C1 0.00 0.00 1.27; H2 1.30 -0.73 1.79; C3 -1.12 -0.32 2.11; H4 -1.04 -1.02 2.95; C5 -2.40 0.19 1.69; C6 -3.65 -0.40 2.14; H7 -3.59 -1.30 2.76; H8 -4.43 0.30 2.46; Rh(s) -1.36 -0.99 0.04; Rh(s) 1.40 -0.92 0.17; Rh(s) 0.04 1.52 0.05; Rh(s) -2.66 1.45 0.12; Rh(s) -4.06 -0.92 0.11"}}, "run_times": ["a search for a fragment's poses with the learned potential PET-MAD (72 atoms): 357 s on 16 vCPUs (Intel Xeon).", "a search for a step's saddles with the learned potential PET-MAD (72 atoms): 371 s on 16 vCPUs (AMD EPYC).", "rev-vdW-DF2 search for a saddle and its ends in our DFT code, with the learned potential PET-MAD choosing the steps, 2 runs (72 atoms): 386 to 1,391 s each on 16 vCPUs (AMD EPYC, Intel Xeon).", "rev-vdW-DF2 relaxation of a slab in our DFT code (64 atoms): 27 s on 16 vCPUs (AMD EPYC).", "rev-vdW-DF2 single point on a slab in our DFT code, with a search for lower electronic states, 3 runs (64 to 72 atoms): 21 to 254 s each on 16 vCPUs (AMD EPYC).", "r²SCAN+rVV10 single point on a slab in our DFT code, with a search for lower electronic states, 2 runs (64 to 72 atoms): 103 to 477 s each on 16 vCPUs (AMD EPYC, Intel Xeon).", "optB88-vdW single point on a slab in our DFT code, with a search for lower electronic states, 2 runs (64 to 72 atoms): 43 to 214 s each on 16 vCPUs (AMD EPYC, Intel Xeon).", "RPBE single point on a slab in our DFT code, with a search for lower electronic states, 2 runs (64 to 72 atoms): 26 to 53 s each on 16 vCPUs (AMD EPYC).", "searches for saddles and their ends with a learned potential, and not DFT (72 atoms): 13 s on one shared H100.", "rev-vdW-DF2 force constants of an adsorbate by finite differences in our DFT code, 2 runs (72 atoms): 340 to 667 s each on 16 vCPUs (AMD EPYC, Intel Xeon)."]}